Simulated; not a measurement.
{"formula": "CaZnP14", "space_group": "Pnma", "property": "relaxed structure and formation energy", "method": {"name": "r²SCAN", "program": "dft", "known_error": "On compounds other than oxides and halides in our tests, it missed measured formation enthalpies by 0.06 eV per atom and volumes by 1.6% on average. Its competing phases and elements may have used any of our builds. Put on one zero, their energies agreed within 0.13 meV per atom in nine of ten, but about one magnetic run in fifty ended in another state."}, "notes": ["A learned potential took the relaxation's first steps, and DFT finished it. No distortion of lower symmetry was looked for, except any that an order of spins or orbitals brings, so the crystal may be unstable against one.", "The hull is built from a list of measured and predicted phases of these elements, in the same method. Most of those were relaxed by a learned potential and then loosely by DFT, which in a few left the potential's cell as it was.", "A label such as P1 counts that element's sites, in the structure's order.", "The formation energy is relative to fcc Ca, hcp Zn and black P (measured enthalpies usually start from red P or else from white P, which lies higher).", "Our list of phases has no other structure of this formula, so none was compared.", "The gap in r²SCAN is typically 20 to 30% too narrow, by our tests."], "caution": "Some of these results are doubtful; see the notes after them.", "values": {"formation_energy_eV_per_atom": -0.262, "energy_above_hull_meV_per_atom": 4, "cohesive_energy_eV_per_atom": 3.45, "band_gap_eV": 1.45, "density_g_per_cm3": 2.73, "volume_Å3_per_atom": 20.46, "magnetic_order": "none", "dimensions_of_bonding": 3, "is_polar": false, "nearest_neighbours_Å": {"P–P": 2.19, "Zn–P": 2.39, "Ca–P": 2.87}, "neighbours": {"Ca": "9 P at 2.87 to 3.38 Å [1 more P at 3.83 Å]", "Zn": "4 P (1 at 2.39, 2 at 2.41 and 1 at 2.43 Å) [ZnP₄, with angles of 101, 102, 107 and 121°]", "P1 and P6": "3 P at 2.20 to 2.30 Å", "P2, P4 and P8": "2 P at 2.19 to 2.21 Å, 1 Zn at 2.39 to 2.43 Å and 1 Ca at 2.87 to 3.10 Å", "P3, P5 and P9": "3 P at 2.19 to 2.24 Å and 1 Ca at 3.29 to 3.38 Å", "P7": "3 P (1 at 2.21, 1 at 2.22 and 1 at 2.30 Å)"}, "lowest_mixture_of_other_formulas": [{"formula": "CaP7", "space_group": "P2_1/c", "share_of_atoms": 0.5, "formation_energy_eV_per_atom": -0.395, "structure_is_by_analogy": true}, {"formula": "P", "space_group": "P2/c", "share_of_atoms": 0.312, "formation_energy_eV_per_atom": -0.02, "lies_below_the_elements_reference": true}, {"formula": "ZnP2", "space_group": "P4_32_12", "share_of_atoms": 0.188, "formation_energy_eV_per_atom": -0.331, "structure_is_from": "the Materials Project"}], "energy_above_that_mixture_meV_per_atom": 4}, "structure": {"cell": {"a": 12.753, "b": 9.818, "c": 10.457}, "sites": [["Ca", "4c", 0.1836, 0.25, 0.0527], ["Zn", "4c", 0.3204, 0.25, 0.4922], ["P", "4c", 0.0533, 0.25, 0.7227], ["P", "4c", 0.1813, 0.25, 0.3392], ["P", "4c", 0.4095, 0.25, 0.9003], ["P", "4c", 0.4726, 0.25, 0.3521], ["P", "8d", 0.0223, 0.0788, 0.8534], ["P", "8d", 0.062, 0.5847, 0.7161], ["P", "8d", 0.0835, 0.0825, 0.4135], ["P", "8d", 0.1478, 0.5533, 0.1236], ["P", "8d", 0.1833, 0.5786, 0.3276]], "relaxed_in": "r²SCAN", "before_relaxation": {"source": "a guess, made by putting other elements into another crystal's structure, and relaxing or resizing it with learned potentials", "space_group": "Pnma", "cell": {"a": 12.804, "b": 9.805, "c": 10.614}, "sites": [["Ca", "4c", 0.1849, 0.25, 0.0522], ["Zn", "4c", 0.3227, 0.25, 0.4884], ["P", "4c", 0.0485, 0.25, 0.7241], ["P", "4c", 0.1863, 0.25, 0.336], ["P", "4c", 0.4017, 0.25, 0.893], ["P", "4c", 0.4741, 0.25, 0.3505], ["P", "8d", 0.0203, 0.0785, 0.8537], ["P", "8d", 0.057, 0.5839, 0.717], ["P", "8d", 0.0899, 0.0813, 0.4069], ["P", "8d", 0.1489, 0.5539, 0.1179], ["P", "8d", 0.1883, 0.5778, 0.3176]]}}, "notes_on_the_results": {"notes": ["Through its 9 P, Ca shares corners with 4 Zn. Through its 4 P, Zn shares corners with 4 Ca.", "The relaxed crystal is itself among the listed phases, one built by analogy with a form of ZnPbP₁₄.", "No moments survive from a start with parallel spins.", "Whether the band gap is direct is left open, since the calculated cell is nearly 3 copies of a smaller one, whose bands it folds together."]}, "run_times": {"relaxation_and_ground_state": ["The learned potential PET-MAD, first guess at the structure, which DFT may not use (64 atoms): 15 s on 4 vCPUs (AMD EPYC).", "r²SCAN single point, 2 runs (64 atoms): 20 s (8 k-points, spin-polarised) and 21 s (36 k-points) on 16 vCPUs (AMD EPYC).", "r²SCAN relaxation (64 atoms, 8 k-points, 9 steps): 32 s on 16 vCPUs (AMD EPYC).", "r²SCAN single point with band energies, 2 runs (64 atoms, 8 k-points): 33 s (bands at 27 k-points) and 47 s (bands at 47 k-points) on 16 vCPUs (AMD EPYC).", "Together these used 42 vCPU-minutes."]}}